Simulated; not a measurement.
{"formula": "CsHg2MnBr8", "space_group": "P-1", "property": "electric field gradients and quadrupole couplings", "method": {"name": "r²SCAN+U+rVV10 (U = 1.7 eV on Mn)", "program": "dft", "known_error": "These runs use the DFT code's usual PAW data, as the ground state did."}, "notes": ["The gradients are for atoms at rest. Vzz is the tensor's principal value of largest size. A coupling is the size of eQVzz/h, for the isotope's tabulated quadrupole moment Q (Stone, IAEA, INDC(NDS)-0833, 2021). A site's number counts its element's sites in the structure's order.", "Spin–orbit coupling is left out, which can move the gradients at and beside Hg. In our tests it moved some heavy elements' by next to nothing, and Bi's in Bi₂Se₃ by over half.", "We haven't compared a gradient at Hg with measurement, so the known error doesn't cover it.", "The gradients are those of the magnetic state, whose order, uneven filling of the orbitals or slight distortion can give a site a gradient or an asymmetry that the structure's symmetry forbids. Where it makes a site's atoms differ, the largest is given. An NQR line leaves out the hyperfine field of that order, which would split it.", "The remaining notes are on the crystal's structure and ground state.", "In our tests on five chlorides and bromides, the gap in r²SCAN with a U was up to 1.5 eV too narrow.", "r²SCAN+U+rVV10 can choose the wrong magnetic order, or give one to a crystal that really has none."], "caution": "Some of these results are doubtful; see the notes after them.", "structure": {"cell": {"a": 6.844, "b": 6.688, "c": 8.67, "alpha": 73.59, "beta": 83.59, "gamma": 80.65}, "sites": [["Cs", "1a", 0, 0, 0], ["Hg", "2i", 0.4522, 0.5018, 0.7806], ["Mn", "1g", 0, 0.5, 0.5], ["Br", "2i", 0.0629, 0.5672, 0.7811], ["Br", "2i", 0.2221, 0.1712, 0.5606], ["Br", "2i", 0.2903, 0.7176, 0.3658], ["Br", "2i", 0.4715, 0.2031, 0.0981]], "relaxed_in": "r²SCAN+U+rVV10 (U = 1.7 eV on Mn)", "starting_structure": "a calculated one from the Alexandria database"}, "values": {"sites": {"Cs": {"Vzz_1e21_V_per_m2": -1.53, "asymmetry": 0.86, "isotope": "133Cs", "quadrupole_coupling_size_MHz": 0.127, "highest_NQR_line_MHz": 0.025}, "Hg": {"Vzz_1e21_V_per_m2": 27.0, "asymmetry": 0.55, "Vzz_axis": "at 87° to its shortest bond (to Br)", "isotope": "201Hg", "quadrupole_coupling_size_MHz": 253, "highest_NQR_line_MHz": 133}, "Mn": {"Vzz_1e21_V_per_m2": 0.56, "asymmetry": 0.89, "isotope": "55Mn", "quadrupole_coupling_size_MHz": 4.48, "highest_NQR_line_MHz": 1.21}, "Br1": {"Vzz_1e21_V_per_m2": 26.1, "asymmetry": 0.94, "isotope": "79Br", "quadrupole_coupling_size_MHz": 195, "highest_NQR_line_MHz": 111}, "Br2": {"Vzz_1e21_V_per_m2": 38.7, "asymmetry": 0.09, "isotope": "79Br", "quadrupole_coupling_size_MHz": 289, "highest_NQR_line_MHz": 145}, "Br3": {"Vzz_1e21_V_per_m2": 30.8, "asymmetry": 0.84, "isotope": "79Br", "quadrupole_coupling_size_MHz": 230, "highest_NQR_line_MHz": 128}, "Br4": {"Vzz_1e21_V_per_m2": 26.2, "asymmetry": 0.76, "isotope": "79Br", "quadrupole_coupling_size_MHz": 196, "highest_NQR_line_MHz": 107}}}, "ground_state": {"method": "r²SCAN+U+rVV10", "program": "dft", "energy_above_hull_meV_per_atom": 46, "magnetic_order": "ferromagnetic", "kind_of_order_is_decided_in_this_method": false}, "notes_on_the_results": {"notes": ["Where the asymmetry is near 1, Vzz's sign and axis say little.", "The remaining notes are on the crystal's structure and ground state.", "The crystal's relaxation moved far from the starting structure.", "The magnetic order is undecided, since the lowest states are too close to rank with confidence.", "The gap depends on the order: in r²SCAN+U+rVV10 and on the same k-points, another state, with opposed spins and no net moment, has a gap that is 0.11 eV wider.", "The electrons with a U may settle in several states, and this is the lowest that a search found in this cell."]}, "run_times": {"this_property": ["r²SCAN+U+rVV10 single point with electric field gradients (12 atoms, 144 k-points, spin-polarised): 31 s on 16 vCPUs (Intel Xeon)."]}}